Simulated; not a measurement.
{"material": "amorphous Hf₅₉Ti₂₄Ta₁₇ oxide", "nominal_atomic_percent": {"Hf": 19.12, "O": 67.59, "Ta": 5.51, "Ti": 7.78}, "how_its_cells_were_made": "The learned potential PET-MAD-S 1.6 cooled 6 melts of about 101 atoms (starting temperature 4000 to 4400 K) at 87 to 97 K/ps, with its pressure corrected to DFT's, to 45% of their starting temperature, and then to 300 K in a few ps. VASP, in r²SCAN+rVV10 without spin, then relaxed each glass's atoms and volume at 0 K. Springs kept the hot anions from pairing. So fast a quench leaves more disorder than a real glass has, and the composition may really crystallise or unmix.", "cells": 6, "density": {"method": "The volume that VASP's r²SCAN+rVV10 gave after the learned potential's quench.", "known_error": "It was 4% from the measured density (root mean square) in 45 oxide glasses and dense films.", "g_per_cm3": 7.99}, "thermal_conductivity": {"method": "Calculated by the harmonic theory of Allen and Feldman, in r²SCAN+rVV10 without spin, by our plane-wave PAW DFT code. That relaxed each cell's atoms again at its volume, to 0.003 eV/Å, and found its force constants by perturbation theory, at 500 eV and Γ. They were interpolated to 4×4×4 wavevectors, with the long-ranged forces of the Born charges. A mode's diffusivity sums its couplings to the others by the heat flux, and we gave that sum's delta function a Gaussian's standard deviation of 1.1 to 1.2 meV, which is four spacings of the lower half of the modes. The modes have Bose–Einstein statistics, and the structure is frozen at every temperature. Anharmonicity, the long free paths of sound waves, any electrons' heat and a film's interfaces are left out.", "known_error": "It usually reads low, and it failed its check on films. For about 55 bulk oxide glasses at room temperature, it gave a median 0.8 of the measured value, and 0.65 to 1.1 for eight in ten. About a quarter of those were measured as diffusivities, which we multiplied by our own heat capacities. For 19 oxide and nitride films the median was 0.8 too, but that range was 0.5 to 1.6, and it predicted the changes between one laboratory's films no better than assuming none. In–Zn and In–Ga–Zn oxides read 0.45 to 0.75, and no oxide of Hf or Zr could be checked. Other temperatures are nearly unchecked, and the cold values can be much lower still, as Si₃N₄'s was at 100 K.", "numerical_tests": "In tests on three to fourteen oxide cells each, other k-points, a higher cutoff or HSE06 moved the value at 300 K by under 2%. Twice the atoms moved Al₂O₃'s by 2%, and SiO₂'s by −1 ± 8%. VASP's force constants, with our own sum, agreed within 3% in two cells.", "at_300_k_w_per_m_k": 0.844, "its_standard_error_over_the_cells": 0.02, "by_cell_at_300_k_w_per_m_k": {"1": 0.866, "2": 0.81, "3": 0.854, "4": 0.895, "5": 0.875, "6": 0.765}, "thermal_diffusivity_at_300_k_mm2_per_s": 0.334, "by_temperature_w_per_m_k": {"100 K": 0.39, "150 K": 0.553, "200 K": 0.68, "250 K": 0.775, "300 K": 0.844, "400 K": 0.932, "500 K": 0.983, "600 K": 1.01}}, "minimum_thermal_conductivity": {"method": "Cahill and Pohl's formula, for comparison, with the speeds of sound from Voigt's averages of VASP's r²SCAN+rVV10 elastic constants. For those a learned potential proposed how the ions follow a strain.", "known_error": "For about 75 oxides and nitrides, the value at 300 K was a median 1.0 times the measured one, and 0.7 to 1.6 for eight in ten. Such cells' Young's moduli average about a fifth under the measured ones, so the speeds are probably a tenth low.", "longitudinal_and_transverse_speeds_km_per_s": [4.88, 2.55], "at_300_k_w_per_m_k": 0.94, "at_high_temperature_w_per_m_k": 1.0}, "thermodynamics": {"method": "Our harmonic sums over the same r²SCAN+rVV10 modes of our DFT code, at constant volume.", "known_error": "They weren't checked against measurements. They leave out anharmonicity, expansion, the glass transition and the configurational entropy.", "heat_capacity_j_per_g_k": {"100 K": 0.128, "150 K": 0.194, "200 K": 0.247, "250 K": 0.287, "300 K": 0.316, "400 K": 0.355, "500 K": 0.377, "600 K": 0.39}, "vibrational_entropy_at_300_k_j_per_k_and_mole_of_atoms": 19.4, "zero_point_energy_mev_per_atom": 70.6}, "vibrations": {"method": "Our sums over the same harmonic r²SCAN+rVV10 modes and Allen–Feldman diffusivities of our DFT code, with the cells pooled. A participation ratio is 1 where all atoms share a mode's energy equally.", "known_error": "They weren't checked against measurements. In four cells of various glasses, VASP's wavenumbers agreed within about 5 cm⁻¹ (root mean square). So small a cell describes the lowest band poorly, and overstates a localised mode's participation ratio.", "columns": ["per cent of the modes", "their mean diffusivity in mm²/s", "per cent of the conductivity at 300 K", "their mean participation ratio at Γ", "per cent of the infrared intensity at Γ, by the Born charges of every cell"], "by_wavenumber_per_cm": {"0 to 50": [1.7, 0.82, 5.4, 0.16, 0.1], "50 to 100": [7.4, 0.455, 13.4, 0.22, 0.7], "100 to 150": [9.3, 0.368, 13.4, 0.25, 1.4], "150 to 200": [8.3, 0.316, 10.0, 0.33, 2.7], "200 to 250": [7.9, 0.288, 8.4, 0.37, 6.4], "250 to 300": [7.5, 0.288, 7.6, 0.38, 9.4], "300 to 350": [7.5, 0.312, 7.7, 0.39, 12.4], "350 to 400": [6.9, 0.317, 6.8, 0.38, 10.3], "400 to 450": [6.9, 0.302, 6.0, 0.36, 10.8], "450 to 500": [6.9, 0.295, 5.4, 0.34, 9.6], "500 to 550": [6.2, 0.276, 4.2, 0.3, 9.0], "550 to 600": [5.1, 0.296, 3.3, 0.28, 7.9], "600 to 650": [4.6, 0.311, 2.9, 0.28, 5.6], "650 to 700": [3.6, 0.309, 2.0, 0.29, 4.9], "700 to 750": [2.7, 0.319, 1.4, 0.27, 2.6], "750 to 800": [3.0, 0.296, 1.2, 0.24, 2.1], "800 to 850": [2.2, 0.224, 0.6, 0.17, 1.5], "850 to 900": [1.3, 0.123, 0.2, 0.09, 1.3], "900 to 950": [0.7, 0.104, 0.1, 0.04, 1.0], "950 to 1000": [0.3, 0.021, 0.0, 0.03, 0.3]}}, "dielectric_response": {"method": "Perturbation theory in r²SCAN+rVV10 by our DFT code, on a shifted 2×2×2 mesh, with the ions' part from the harmonic modes at Γ. One soft mode can dominate that part in a cell, so these are medians over every cell.", "known_error": "These weren't themselves checked against measurements. In 356 oxide cells both constants were a median 2% above those of a method in VASP, whose static constant erred by about 25% against measured oxides. That one was 1.6 to 1.8 times too high for five of nine films with much La or Zr, and only 0.4 to 0.6 of the four highest measured constants, those of Nb₂O₅, SrTa₂O₆, LaLuO₃ and a bismuth borate.", "electronic_dielectric_constant": 4.66, "static_dielectric_constant": 21.4, "mean_born_charges_e": {"Hf": 5.17, "O": -2.52, "Ta": 6.07, "Ti": 4.87}}, "run_times": ["r²SCAN+rVV10 relaxation, perturbation theory with a field and Allen–Feldman sums in our DFT code, 6 runs (99 to 102 atoms): 766 to 831 s each on 16 vCPUs (AMD EPYC)."]}